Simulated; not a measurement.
{"formula": "V12O29", "space_group": "P-1", "property": "band gap", "method": {"name": "HSE06, without phonons or spin–orbit coupling", "program": "dft", "known_error": "In our tests on seven magnetic oxides of Ti or V, HSE06's gap was 0.9 to 2.2 eV wider than the measured one."}, "notes": ["The least direct gap is taken within one spin.", "HSE06 can hold up moments and open a false gap in a compound that is really a metal, as many with one d electron or a mixed valence are.", "Coordinates of k are in the reciprocal axes of the conventional cell.", "The remaining notes are on the crystal's structure and ground state.", "r²SCAN+U can choose the wrong magnetic order, or give one to a crystal that really has none.", "A U can give moments to a compound with one d electron that really has none, as it does the metal SrVO₃, and VO₂, whose ions really pair.", "With a U, an order of the d orbitals can distort a crystal far more than it really does."], "values": {"band_gap_eV": 1.15, "gap_type": "indirect", "valence_top_at": "zone-boundary point k = (0.5, 0.5, 0.5)", "conduction_bottom_at": "zone-boundary point k = (0, 0.5, 0.5)", "least_direct_gap_eV": 1.46, "least_direct_gap_at": "zone-boundary point k = (0, 0.5, 0.5)", "sizes_of_the_largest_moments_within_atomic_spheres_μB": {"V": 0.69, "O": 0.11}}, "structure": {"cell": {"a": 7.184, "b": 10.15, "c": 14.14, "alpha": 78.09, "beta": 82.69, "gamma": 89.99}, "sites": [["V", "2i", 0.0411, 0.3584, 0.3311], ["V", "2i", 0.054, 0.0367, 0.2848], ["V", "2i", 0.0995, 0.2914, 0.1076], ["V", "2i", 0.1603, 0.472, 0.8574], ["V", "2i", 0.1747, 0.1534, 0.7996], ["V", "2i", 0.2187, 0.4063, 0.6262], ["V", "2i", 0.2803, 0.588, 0.3798], ["V", "2i", 0.3252, 0.8474, 0.2008], ["V", "2i", 0.3386, 0.533, 0.1435], ["V", "2i", 0.4026, 0.7123, 0.8906], ["V", "2i", 0.4457, 0.9632, 0.7157], ["V", "2i", 0.4571, 0.6428, 0.6682], ["O", "2i", 0.0075, 0.2722, 0.4368], ["O", "2i", 0.0259, 0.0007, 0.3979], ["O", "2i", 0.0345, 0.5454, 0.3579], ["O", "2i", 0.062, 0.2259, 0.2558], ["O", "2i", 0.0667, 0.8667, 0.2376], ["O", "2i", 0.0907, 0.4897, 0.1685], ["O", "2i", 0.1011, 0.1395, 0.0985], ["O", "2i", 0.132, 0.3782, 0.969], ["O", "2i", 0.1454, 0.1104, 0.9127], ["O", "2i", 0.1466, 0.6542, 0.8851], ["O", "2i", 0.1824, 0.3351, 0.7762], ["O", "2i", 0.1866, 0.9814, 0.7495], ["O", "2i", 0.2002, 0.5928, 0.6995], ["O", "2i", 0.2218, 0.2557, 0.6134], ["O", "2i", 0.2495, 0.5025, 0.5016], ["O", "2i", 0.2794, 0.7427, 0.3834], ["O", "2i", 0.2978, 0.4039, 0.309], ["O", "2i", 0.312, 0.019, 0.2502], ["O", "2i", 0.3225, 0.6626, 0.2199], ["O", "2i", 0.3402, 0.3453, 0.1135], ["O", "2i", 0.3525, 0.8917, 0.0879], ["O", "2i", 0.3659, 0.6225, 0.0325], ["O", "2i", 0.4001, 0.8656, 0.8983], ["O", "2i", 0.4244, 0.5159, 0.8342], ["O", "2i", 0.4347, 0.1327, 0.763], ["O", "2i", 0.4401, 0.7752, 0.7421], ["O", "2i", 0.4634, 0.4551, 0.6419], ["O", "2i", 0.4743, 0.0009, 0.6026], ["O", "2i", 0.4765, 0.7275, 0.5621]], "relaxed_in": "r²SCAN+U (U = 1 eV on V)", "starting_structure": "a calculated one from the Materials Project"}, "ground_state": {"method": "r²SCAN+U", "program": "dft", "energy_above_hull_meV_per_atom": 29, "band_gap_eV": 0.14, "magnetic_order": "ferromagnetic"}, "notes_on_the_results": {"notes": ["Both edges belong to the majority spin.", "The remaining notes are on the crystal's structure and ground state.", "The crystal's relaxation began in space group C2/m with 41 atoms in the primitive cell, and didn't keep that symmetry."]}, "run_times": {"this_property": ["HSE06 single point with band energies, 2 runs (82 atoms, 4 k-points, spin-polarised): 2.6 min (bands at 3 k-points) and 4.5 min (bands at 7 k-points) on 32 vCPUs (AMD EPYC)."]}}